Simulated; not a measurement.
{"formula": "KSr2AcS4", "space_group": "P2/m", "property": "band gap", "method": {"name": "HSE06, without phonons or spin–orbit coupling, but for the values that name the coupling", "program": "dft", "known_error": "In our tests on 150 semiconductors to which it gave 1 to 4 eV, HSE06 missed the measured gap by 0.3 eV on average, and was up to about 1 eV too narrow in ionic ones."}, "notes": ["The change that spin–orbit coupling makes to the gap is from HSE06 made self-consistent with it."], "values": {"band_gap_eV": 2.69, "gap_type": "direct", "valence_top_at": "Γ", "conduction_bottom_at": "Γ", "least_direct_gap_eV": 2.69, "band_gap_with_spin_orbit_eV": 2.68, "least_direct_gap_with_spin_orbit_eV": 2.68}, "structure": {"cell": {"a": 7.443, "b": 4.331, "c": 7.44, "beta": 108.69}, "sites": [["K", "1a", 0, 0, 0], ["Sr", "1e", 0.5, 0.5, 0], ["Sr", "1g", 0.5, 0, 0.5], ["Ac", "1f", 0, 0.5, 0.5], ["S", "2m", 0.2512, 0, 0.7417], ["S", "2n", 0.2611, 0.5, 0.2677]], "relaxed_in": "r²SCAN+rVV10", "starting_structure": "a calculated one from the Alexandria database"}, "ground_state": {"method": "r²SCAN+rVV10", "program": "dft", "energy_above_hull_meV_per_atom": 41, "band_gap_eV": 2.12, "band_gap_with_spin_orbit_eV": 2.1, "magnetic_order": "none"}, "run_times": {"this_property": ["HSE06 single point with band energies (8 atoms, 48 k-points, bands at 5 k-points): 28 s on 16 vCPUs (Intel Xeon).", "HSE06 single point (8 atoms, 16 k-points): 14 s on 16 vCPUs (Intel Xeon).", "HSE06+SOC single point (8 atoms, 16 k-points): 2.4 min on 16 vCPUs (Intel Xeon).", "Together these used 49 vCPU-minutes."]}}